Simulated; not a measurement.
{"material": "Pb on AlP(110)", "family": "semiconductors under one contact", "design": {"semiconductor": "AlP", "face": "(110)", "contact": "Pb"}, "name": "Pb on AlP(110)", "semiconductor": "AlP", "semiconductor_face": "(110)", "contact": "Pb", "contact_structure": "fcc", "contact_space_group": "Fm-3m", "spin": "none, so any magnetic order is left out", "terminating_element": null, "segregated_element": null, "method": "Periodic cells of alternating semiconductor and contact, each with two interfaces and its own orientation of the contact, which takes the strain. The learned potential PET-MAD chose each cell's endings and arrangement. Our DFT code then relaxed all but the semiconductor's middle in r²SCAN (PAW, 480 eV). A barrier joins r²SCAN's Fermi level to the bulk's HSE06 band edges through the electrostatic potential in that middle, with spin–orbit coupling in the valence edge. It and the interface energy are means of the cell's two interfaces. The interface energy is against the bulk semiconductor and the strained contact, whose strain energy is the learned potential's, at the chemical potentials given, which are in the middle of any range that is left free, and against the pure element for any added atoms. That with no reservoir has each cell at the potentials that favour it least, of those that the two crystals allow. A relaxation has settled once its forces are under 0.12 eV/Å and the next step promises under 0.03 eV, or once they are under 0.35 eV/Å and two steps have gained under 0.03 eV.", "check_against_measurements": {"summary": "The calculated electron barriers were compared with 84 published values, for cleanly laid metals and a few silicides on 16 semiconductors, and their difference between two semiconductors under one contact was 0.42 eV off (root mean square), or 0.38 eV without two partly finished cases. Diamond, SiC, GaN and ZnO were then set aside, as their barriers had been 0.6 to 1.2 eV off in separate checks of changing the contact, and on the other eleven it was 0.30 eV off, against 0.58 eV for predicting none, with barriers that were 0.16 eV too low on average, and nearly 0.4 eV on ZnS, ZnTe and CdTe. The difference between two contacts on one III–V crystal was worse than predicting none, and so was that between two nitrides or other such compounds on Si or Ge. On Ge, counting a later comparison, six of the seven contacts that were calculated under 0.35 eV measure 0.49 to 0.60. The ordered alloys, InAs, GaSb, AlSb, AlP, BP, BAs, BeTe, CdSe, the polar faces of CdS, compound contacts on any of these but Si and Ge, hole barriers, interface energies and the effect of changing the face are unchecked.", "properties": {"electron barrier": {"bar": "missed, with an error in a change of 0.42 eV, against a bar of 0.40 and 1.50 for predicting no change, once two partly finished cases are counted", "least_change_taken_as_resolved": "0.45 eV"}}, "failed": {"a barrier's change between two contacts on one III–V crystal": "an error in a change of 0.22 eV, against a bar of 0.40 and 0.17 for predicting no change", "a barrier's change between two nitrides or other such compounds on Si or Ge": "an error in a change of 0.36 eV, against a bar of 0.40 and 0.26 for predicting no change"}}, "notes": ["every interface is clean and at 0 K; the search lets the outer 3 to 4 Å of each crystal mix, which for a reactive metal can take up most or all of the contact, as that may be only 11 Å thick", "the search is short and can miss the lowest arrangement, and the barriers have no image lowering or band bending", "the k-mesh is shifted to leave out the zone's centre, so states at a band's very edge aren't sampled; a negative barrier means that the Fermi level lies in the band, and its size is rough", "VASP supplied the band edges' small steps from the k-mesh to the true extrema, and the spin–orbit shift"], "caution": "Some of these results are doubtful; see the notes after them.", "electron_barrier_eV": 0.98, "hole_barrier_eV": 1.27, "hse06_band_gap_eV": 2.26, "interface_energy_J_per_m2": 0.89, "interface_energy_with_no_reservoir_J_per_m2": 0.99, "values_are": "means over the cells", "cells_without_a_result": 0, "barrier_standard_error_eV": 0.08, "barrier_standard_error_is": "from the 0.14 eV by which such a contact's cells usually scatter", "chemical_potentials_against_the_elements_eV": {"Al": -0.75, "P": -0.75, "Pb": 0.0}, "cells": [{"contact_face": "(111)", "contact_strains_percent": [3.6, -5.5], "area_angstrom2": 105.9, "formula": "Al73P75Pb50", "electron_barrier_eV": 0.91, "hole_barrier_eV": 1.35, "interface_energy_J_per_m2": 0.89, "k_mesh": [4, 2, 1], "largest_force_eV_per_angstrom": 0.076, "relaxation_settled": true, "thickest_mixed_layer_angstrom": 0.0, "contact_atoms": 50, "contact_atoms_over_3.6_angstrom_from_the_semiconductors": 30, "structure_from_the_learned_potential": {"lattice_angstrom": [[3.869, 5.472, 0.0], [-11.608, 10.944, 0.0], [-5.785, 2.912, 44.336]], "species": ["Pb", "Pb", "Pb", "Pb", "Pb", "Pb", "Pb", "Pb", "Pb", "Pb", "Pb", "Pb", "Pb", "Pb", "Pb", "Pb", "Pb", "Pb", "Pb", "Pb", "P", "P", "P", "P", "P", "Al", "Al", "Al", "Al", "Al", "Al", "Al", "Al", "P", "P", "Al", "P", "P", "P", "P", "P", "P", "P", "P", "Al", "Al", "Al", "Al", "Al", "Al", "Al", "Al", "Al", "Al", "P", "P", "P", "P", "P", "Al", "P", "Al", "P", "Al", "P", "Al", "P", "Al", "P", "Al", "P", "Al", "P", "Al", "P", "Al", "P", "Al", "P", "Al", "P", "Al", "P", "Al", "P", "Al", "P", "Al", "P", "Al", "P", "Al", "P", "Al", "P", "Al", "P", "Al", "P", "Al", "P", "Al", "P", "Al", "P", "Al", "P", "Al", "P", "Al", "P", "Al", "P", "Al", "P", "Al", "P", "Al", "P", "Al", "P", "Al", "P", "Al", "P", "Al", "P", "Al", "P", "P", "P", "P", "P", "P", "Al", "Al", "Al", "Al", "Al", "Al", "Al", "Al", "Al", "Al", "P", "P", "P", "P", "P", "P", "P", "Al", "P", "P", "P", "Al", "Al", "Al", "Al", "Al", "Al", "Al", "Al", "P", "P", "P", "P", "P", "Pb", "Pb", "Pb", "Pb", "Pb", "Pb", "Pb", "Pb", "Pb", "Pb", "Pb", "Pb", "Pb", "Pb", "Pb", "Pb", "Pb", "Pb", "Pb", "Pb", "Pb", "Pb", "Pb", "Pb", "Pb", "Pb", "Pb", "Pb", "Pb", "Pb"], "cartesian_positions_angstrom": [[-8.161, 12.914, -19.705], [-3.292, 8.36, -19.552], [0.177, 8.018, -19.742], [-0.134, 2.206, -19.703], [-4.963, 11.53, -19.436], [-6.826, 8.835, -18.954], [-1.802, 5.227, -18.664], [-9.986, 10.145, -18.793], [1.863, 4.939, -18.624], [-5.422, 5.758, -18.636], [-6.242, 12.682, -16.381], [1.8, 7.52, -16.334], [-3.783, 4.76, -16.089], [-9.659, 12.787, -16.329], [-0.033, 4.472, -16.014], [-7.795, 15.422, -16.024], [-1.765, 7.654, -16.244], [-7.966, 9.684, -16.024], [-5.007, 8.213, -16.042], [-3.834, 10.64, -14.032], [-5.706, 6.982, -13.661], [-5.882, 12.344, -13.653], [1.948, 6.93, -13.58], [-9.69, 12.353, -13.565], [-1.861, 6.955, -13.535], [-3.798, 5.653, -13.396], [-7.781, 11.008, -13.426], [-7.754, 16.524, -13.41], [0.036, 5.598, -13.391], [-5.806, 13.651, -11.674], [-5.782, 8.208, -11.629], [-1.925, 2.772, -11.618], [-9.669, 13.687, -11.62], [-3.847, 4.145, -11.595], [-7.743, 9.533, -11.608], [-1.916, 8.258, -11.571], [-7.732, 15.032, -11.606], [0.017, 4.111, -11.582], [-3.859, 9.573, -11.568], [-5.815, 12.308, -9.71], [-5.796, 6.845, -9.688], [1.947, 6.852, -9.69], [-9.668, 12.307, -9.688], [-1.906, 6.855, -9.661], [-7.741, 10.927, -9.673], [-7.734, 16.416, -9.665], [-3.849, 5.501, -9.646], [-3.868, 10.964, -9.666], [0.017, 5.483, -9.643], [-5.807, 13.674, -7.757], [-5.797, 8.212, -7.745], [-9.667, 13.673, -7.742], [-1.926, 2.74, -7.741], [-1.925, 8.223, -7.728], [-7.737, 15.046, -7.74], [-3.855, 4.112, -7.732], [-7.739, 9.568, -7.74], [-3.865, 9.584, -7.74], [0.012, 4.1, -7.728], [-7.737, 10.942, -5.803], [-5.804, 12.313, -5.815], [-3.864, 5.479, -5.796], [-1.928, 6.844, -5.805], [-3.868, 10.948, -5.8], [-5.8, 6.843, -5.811], [-11.606, 10.944, -5.801], [-9.671, 12.309, -5.808], [0.004, 5.476, -5.798], [1.939, 6.842, -5.809], [-5.804, 13.68, -3.869], [-7.738, 9.576, -3.869], [-1.935, 8.208, -3.869], [-3.869, 4.104, -3.869], [-5.804, 8.208, -3.869], [-3.869, 9.576, -3.869], [-9.673, 13.68, -3.869], [-7.738, 15.048, -3.869], [-1.935, 2.736, -3.869], [0.0, 4.104, -3.869], [-7.738, 10.944, -1.935], [-5.804, 12.312, -1.935], [-3.869, 5.472, -1.935], [-1.935, 6.84, -1.935], [-3.869, 10.944, -1.935], [-5.804, 6.84, -1.935], [-11.608, 10.944, -1.935], [-9.673, 12.312, -1.935], [0.0, 5.472, -1.935], [1.935, 6.84, -1.935], [-5.804, 13.68, 0.0], [-7.738, 9.576, 0.0], [-1.935, 8.208, 0.0], [-3.869, 4.104, 0.0], [-5.804, 8.208, 0.0], [-3.869, 9.576, 0.0], [-9.673, 13.68, 0.0], [-7.738, 15.048, 0.0], [-1.935, 2.736, 0.0], [0.0, 4.104, 0.0], [-7.738, 10.944, 1.935], [-5.804, 12.312, 1.935], [-3.869, 5.472, 1.935], [-1.935, 6.84, 1.935], [-3.869, 10.944, 1.935], [-5.804, 6.84, 1.935], [-11.608, 10.944, 1.935], [-9.673, 12.312, 1.935], [0.0, 5.472, 1.935], [1.935, 6.84, 1.935], [-5.804, 13.68, 3.869], [-7.738, 9.576, 3.869], [-1.935, 8.208, 3.869], [-3.869, 4.104, 3.869], [-5.804, 8.208, 3.869], [-3.869, 9.576, 3.869], [-9.673, 13.68, 3.869], [-7.738, 15.048, 3.869], [-1.935, 2.736, 3.869], [0.0, 4.104, 3.869], [-7.74, 10.947, 5.799], [-5.804, 12.311, 5.803], [-3.874, 5.469, 5.804], [-1.938, 6.834, 5.806], [-3.87, 10.945, 5.799], [-5.805, 6.839, 5.808], [-11.612, 10.944, 5.802], [-9.676, 12.31, 5.808], [-0.005, 5.466, 5.806], [1.928, 6.837, 5.814], [-3.868, 9.568, 7.73], [-7.747, 15.047, 7.738], [-7.738, 9.577, 7.734], [-0.012, 4.088, 7.739], [-3.879, 4.095, 7.739], [-5.807, 13.687, 7.73], [-5.806, 8.206, 7.742], [-1.94, 8.195, 7.742], [-9.678, 13.675, 7.747], [-1.949, 2.722, 7.759], [-3.868, 10.949, 9.646], [-7.756, 16.42, 9.669], [-7.737, 10.962, 9.652], [-3.881, 5.462, 9.667], [-0.02, 5.444, 9.674], [-5.794, 12.318, 9.663], [-1.946, 6.825, 9.685], [-5.806, 6.846, 9.69], [-9.686, 12.304, 9.686], [1.907, 6.824, 9.709], [-7.752, 15.028, 11.57], [-3.875, 9.574, 11.583], [-5.81, 13.714, 11.578], [-3.887, 4.073, 11.603], [-0.028, 4.046, 11.604], [-7.74, 9.603, 11.598], [-1.955, 8.2, 11.621], [-5.818, 8.232, 11.623], [-9.676, 13.665, 11.627], [-1.962, 2.693, 11.674], [-3.855, 11.058, 13.394], [-3.913, 5.565, 13.406], [-0.068, 5.522, 13.421], [-7.692, 11.11, 13.4], [-5.755, 12.41, 13.543], [-1.98, 6.863, 13.563], [-5.815, 6.919, 13.584], [1.831, 6.858, 13.653], [-9.602, 12.436, 13.658], [-7.729, 16.097, 14.032], [-8.921, 13.672, 16.041], [-0.285, 4.192, 16.009], [-5.671, 13.167, 16.239], [-3.98, 4.462, 16.017], [-3.928, 9.954, 16.02], [-7.676, 10.268, 16.114], [-1.978, 7.302, 16.326], [-5.971, 7.534, 16.332], [1.437, 7.193, 16.379], [-9.321, 11.272, 18.671], [-2.277, 4.667, 18.782], [-2.022, 10.448, 18.625], [-5.672, 10.768, 18.666], [0.895, 3.438, 18.94], [-1.127, 0.696, 19.451], [-4.055, 7.732, 19.7], [-7.609, 8.127, 19.742], [-7.208, 13.901, 19.574], [-0.496, 7.475, 19.708], [-5.774, 8.038, 22.577], [-3.831, 10.757, 21.755], [-7.508, 11.042, 21.715], [-9.452, 8.327, 22.638], [2.986, 4.212, 22.31], [-0.435, 4.602, 21.888], [1.045, 1.473, 22.04], [-2.379, 1.876, 22.425], [-2.195, 7.695, 22.567], [-4.103, 4.927, 21.773]]}, "structure_relaxed_in_r2scan": {"lattice_angstrom": [[3.869, 5.472, 0.0], [-11.608, 10.944, 0.0], [-5.704, 2.904, 44.319]], "species": ["Pb", "Pb", "Pb", "Pb", "Pb", "Pb", "Pb", "Pb", "Pb", "Pb", "Pb", "Pb", "Pb", "Pb", "Pb", "Pb", "Pb", "Pb", "Pb", "Pb", "P", "P", "P", "P", "P", "Al", "Al", "Al", "Al", "Al", "Al", "Al", "Al", "P", "P", "Al", "P", "P", "P", "P", "P", "P", "P", "P", "Al", "Al", "Al", "Al", "Al", "Al", "Al", "Al", "Al", "Al", "P", "P", "P", "P", "P", "Al", "P", "Al", "P", "Al", "P", "Al", "P", "Al", "P", "Al", "P", "Al", "P", "Al", "P", "Al", "P", "Al", "P", "Al", "P", "Al", "P", "Al", "P", "Al", "P", "Al", "P", "Al", "P", "Al", "P", "Al", "P", "Al", "P", "Al", "P", "Al", "P", "Al", "P", "Al", "P", "Al", "P", "Al", "P", "Al", "P", "Al", "P", "Al", "P", "Al", "P", "Al", "P", "Al", "P", "Al", "P", "Al", "P", "Al", "P", "Al", "P", "P", "P", "P", "P", "P", "Al", "Al", "Al", "Al", "Al", "Al", "Al", "Al", "Al", "Al", "P", "P", "P", "P", "P", "P", "P", "Al", "P", "P", "P", "Al", "Al", "Al", "Al", "Al", "Al", "Al", "Al", "P", "P", "P", "P", "P", "Pb", "Pb", "Pb", "Pb", "Pb", "Pb", "Pb", "Pb", "Pb", "Pb", "Pb", "Pb", "Pb", "Pb", "Pb", "Pb", "Pb", "Pb", "Pb", "Pb", "Pb", "Pb", "Pb", "Pb", "Pb", "Pb", "Pb", "Pb", "Pb", "Pb"], "cartesian_positions_angstrom": [[-8.308, 12.918, -19.779], [-3.365, 8.37, -19.533], [0.115, 8.092, -19.845], [-0.275, 2.228, -19.842], [-5.002, 11.544, -19.333], [-6.837, 8.794, -18.995], [-1.865, 5.276, -18.612], [-9.945, 9.967, -18.883], [1.838, 4.977, -18.527], [-5.482, 5.707, -18.633], [-6.228, 12.6, -16.338], [1.855, 7.502, -16.264], [-3.756, 4.72, -16.099], [-9.661, 12.735, -16.322], [-0.036, 4.489, -16.017], [-7.738, 15.398, -16.093], [-1.794, 7.666, -16.199], [-8.03, 9.684, -16.059], [-5.073, 8.223, -16.08], [-3.808, 10.625, -14.044], [-5.703, 6.98, -13.668], [-5.854, 12.328, -13.626], [1.963, 6.892, -13.557], [-9.684, 12.345, -13.566], [-1.864, 6.948, -13.517], [-3.8, 5.642, -13.434], [-7.766, 11.01, -13.455], [-7.735, 16.493, -13.448], [0.03, 5.593, -13.404], [-5.792, 13.651, -11.672], [-5.771, 8.203, -11.637], [-1.922, 2.773, -11.625], [-9.658, 13.689, -11.63], [-3.843, 4.146, -11.609], [-7.728, 9.535, -11.622], [-1.91, 8.261, -11.566], [-7.719, 15.026, -11.613], [0.022, 4.106, -11.589], [-3.851, 9.564, -11.557], [-5.805, 12.311, -9.708], [-5.791, 6.845, -9.689], [1.953, 6.857, -9.694], [-9.659, 12.31, -9.697], [-1.901, 6.854, -9.66], [-7.732, 10.929, -9.694], [-7.727, 16.419, -9.687], [-3.845, 5.499, -9.664], [-3.862, 10.962, -9.674], [0.024, 5.484, -9.657], [-5.803, 13.676, -7.762], [-5.796, 8.213, -7.751], [-9.662, 13.674, -7.751], [-1.924, 2.741, -7.745], [-1.925, 8.224, -7.731], [-7.734, 15.052, -7.75], [-3.855, 4.115, -7.739], [-7.737, 9.574, -7.749], [-3.864, 9.587, -7.74], [0.015, 4.104, -7.736], [-7.736, 10.94, -5.81], [-5.804, 12.316, -5.814], [-3.865, 5.478, -5.802], [-1.928, 6.845, -5.804], [-3.869, 10.947, -5.803], [-5.801, 6.845, -5.81], [-11.604, 10.942, -5.808], [-9.669, 12.312, -5.809], [0.006, 5.474, -5.802], [1.941, 6.843, -5.809], [-5.804, 13.68, -3.869], [-7.738, 9.576, -3.869], [-1.935, 8.208, -3.869], [-3.869, 4.104, -3.869], [-5.804, 8.208, -3.869], [-3.869, 9.576, -3.869], [-9.673, 13.68, -3.869], [-7.738, 15.048, -3.869], [-1.935, 2.736, -3.869], [0.0, 4.104, -3.869], [-7.738, 10.944, -1.935], [-5.804, 12.312, -1.935], [-3.869, 5.472, -1.935], [-1.935, 6.84, -1.935], [-3.869, 10.944, -1.935], [-5.804, 6.84, -1.935], [-11.608, 10.944, -1.935], [-9.673, 12.312, -1.935], [0.0, 5.472, -1.935], [1.935, 6.84, -1.935], [-5.804, 13.68, 0.0], [-7.738, 9.576, 0.0], [-1.935, 8.208, 0.0], [-3.869, 4.104, 0.0], [-5.804, 8.208, 0.0], [-3.869, 9.576, 0.0], [-9.673, 13.68, 0.0], [-7.738, 15.048, 0.0], [-1.935, 2.736, 0.0], [0.0, 4.104, 0.0], [-7.738, 10.944, 1.935], [-5.804, 12.312, 1.935], [-3.869, 5.472, 1.935], [-1.935, 6.84, 1.935], [-3.869, 10.944, 1.935], [-5.804, 6.84, 1.935], [-11.608, 10.944, 1.935], [-9.673, 12.312, 1.935], [0.0, 5.472, 1.935], [1.935, 6.84, 1.935], [-5.804, 13.68, 3.869], [-7.738, 9.576, 3.869], [-1.935, 8.208, 3.869], [-3.869, 4.104, 3.869], [-5.804, 8.208, 3.869], [-3.869, 9.576, 3.869], [-9.673, 13.68, 3.869], [-7.738, 15.048, 3.869], [-1.935, 2.736, 3.869], [0.0, 4.104, 3.869], [-7.738, 10.948, 5.804], [-5.802, 12.316, 5.805], [-3.87, 5.469, 5.808], [-1.934, 6.84, 5.809], [-3.868, 10.945, 5.804], [-5.802, 6.843, 5.81], [-11.611, 10.946, 5.805], [-9.674, 12.316, 5.81], [-0.002, 5.468, 5.809], [1.93, 6.843, 5.814], [-3.861, 9.576, 7.738], [-7.74, 15.056, 7.742], [-7.732, 9.584, 7.743], [-0.005, 4.1, 7.748], [-3.871, 4.105, 7.75], [-5.802, 13.692, 7.736], [-5.8, 8.212, 7.747], [-1.932, 8.2, 7.751], [-9.672, 13.682, 7.751], [-1.941, 2.73, 7.762], [-3.853, 10.954, 9.661], [-7.739, 16.428, 9.678], [-7.724, 10.966, 9.67], [-3.867, 5.473, 9.686], [-0.003, 5.456, 9.691], [-5.779, 12.322, 9.666], [-1.93, 6.836, 9.696], [-5.793, 6.856, 9.697], [-9.67, 12.312, 9.688], [1.925, 6.835, 9.708], [-7.729, 15.028, 11.562], [-3.855, 9.578, 11.594], [-5.787, 13.723, 11.577], [-3.863, 4.079, 11.612], [0.0, 4.06, 11.616], [-7.723, 9.613, 11.618], [-1.932, 8.211, 11.632], [-5.799, 8.244, 11.629], [-9.652, 13.672, 11.633], [-1.934, 2.707, 11.668], [-3.837, 11.058, 13.416], [-3.878, 5.548, 13.446], [-0.04, 5.534, 13.449], [-7.682, 11.1, 13.453], [-5.74, 12.403, 13.528], [-1.957, 6.867, 13.569], [-5.782, 6.897, 13.564], [1.871, 6.857, 13.625], [-9.586, 12.443, 13.659], [-7.695, 16.095, 14.047], [-8.963, 13.673, 16.069], [-0.319, 4.141, 16.013], [-5.708, 13.193, 16.186], [-3.934, 4.408, 16.074], [-3.852, 9.944, 16.027], [-7.664, 10.214, 16.128], [-1.984, 7.212, 16.336], [-5.905, 7.534, 16.271], [1.441, 7.074, 16.337], [-9.326, 11.246, 18.708], [-2.18, 4.359, 18.843], [-1.984, 10.5, 18.539], [-5.69, 10.842, 18.552], [0.97, 3.445, 18.972], [-1.104, 0.778, 19.343], [-4.174, 7.825, 19.822], [-7.66, 8.262, 19.872], [-7.262, 13.948, 19.547], [-0.666, 7.416, 19.767], [-5.818, 8.075, 22.624], [-3.858, 10.794, 21.676], [-7.543, 11.185, 21.701], [-9.527, 8.487, 22.684], [2.811, 4.104, 22.271], [-0.471, 4.568, 21.93], [0.885, 1.356, 22.075], [-2.412, 1.835, 22.335], [-2.236, 7.725, 22.628], [-4.09, 4.944, 21.662]]}}, {"contact_face": "(111)", "contact_strains_percent": [3.6, -5.5], "area_angstrom2": 105.9, "formula": "Al75P75Pb50", "electron_barrier_eV": 0.93, "hole_barrier_eV": 1.33, "interface_energy_J_per_m2": 0.89, "k_mesh": [4, 2, 1], "largest_force_eV_per_angstrom": 0.062, "relaxation_settled": true, "thickest_mixed_layer_angstrom": 0.0, "contact_atoms": 50, "contact_atoms_over_3.6_angstrom_from_the_semiconductors": 30, "structure_from_the_learned_potential": {"lattice_angstrom": [[-7.738, 5.472, 0.0], [-3.869, -10.944, 0.0], [-3.565, -4.992, 44.597]], "species": ["Pb", "Pb", "Pb", "Pb", "Pb", "Pb", "Pb", "Pb", "Pb", "Pb", "Pb", "Pb", "Pb", "Pb", "Pb", "Pb", "Pb", "Pb", "Pb", "Pb", "P", "P", "P", "P", "P", "Al", "Al", "Al", "Al", "Al", "Al", "Al", "Al", "Al", "Al", "P", "P", "P", "P", "P", "P", "P", "P", "P", "P", "Al", "Al", "Al", "Al", "Al", "Al", "Al", "Al", "Al", "Al", "P", "P", "P", "P", "P", "Al", "P", "Al", "P", "Al", "P", "Al", "P", "Al", "P", "Al", "P", "Al", "P", "Al", "P", "Al", "P", "Al", "P", "Al", "P", "Al", "P", "Al", "P", "Al", "P", "Al", "P", "Al", "P", "Al", "P", "Al", "P", "Al", "P", "Al", "P", "Al", "P", "Al", "P", "Al", "P", "Al", "P", "Al", "P", "Al", "P", "Al", "P", "Al", "P", "Al", "P", "Al", "P", "Al", "P", "Al", "P", "Al", "P", "Al", "P", "Al", "P", "P", "P", "P", "P", "P", "Al", "Al", "Al", "Al", "Al", "Al", "Al", "Al", "Al", "Al", "P", "P", "P", "P", "P", "P", "P", "P", "P", "P", "Al", "Al", "Al", "Al", "Al", "Al", "Al", "Al", "Al", "Al", "P", "P", "P", "P", "P", "Pb", "Pb", "Pb", "Pb", "Pb", "Pb", "Pb", "Pb", "Pb", "Pb", "Pb", "Pb", "Pb", "Pb", "Pb", "Pb", "Pb", "Pb", "Pb", "Pb", "Pb", "Pb", "Pb", "Pb", "Pb", "Pb", "Pb", "Pb", "Pb", "Pb"], "cartesian_positions_angstrom": [[-9.563, -2.844, -19.701], [-5.166, -7.229, -19.207], [-7.501, 2.557, -19.58], [-5.937, -3.935, -19.659], [-3.369, -1.664, -19.143], [-4.095, 1.543, -19.57], [-6.888, -0.716, -19.1], [-8.627, -6.112, -19.075], [-0.487, 0.28, -19.094], [-2.58, -5.078, -18.932], [-5.776, 1.874, -16.341], [-6.032, -9.108, -16.358], [-1.687, -3.348, -16.237], [-5.903, -3.671, -16.271], [-9.546, -3.457, -16.275], [-4.011, -1.094, -16.073], [-7.78, -6.424, -16.052], [-7.626, -0.934, -16.069], [-3.909, -6.477, -16.195], [-7.48, 4.662, -16.165], [-5.78, 1.425, -13.564], [-1.925, -4.084, -13.577], [-1.927, 1.408, -13.591], [-5.801, -4.072, -13.537], [-9.651, -4.022, -13.548], [-3.859, 0.075, -13.443], [-3.876, -5.408, -13.484], [-7.744, -5.378, -13.405], [-7.705, 0.093, -13.422], [-7.711, 5.583, -13.46], [-1.923, -2.73, -11.636], [-5.791, -2.722, -11.609], [-5.793, 2.752, -11.619], [-5.795, -8.203, -11.638], [-9.658, -2.706, -11.606], [-3.855, -1.374, -11.599], [-7.719, -1.362, -11.584], [-7.73, 4.106, -11.626], [-3.863, -6.838, -11.615], [-7.728, -6.847, -11.583], [-1.925, -4.096, -9.691], [-5.793, 1.377, -9.682], [-5.795, -4.097, -9.676], [-1.924, 1.375, -9.693], [-9.666, -4.099, -9.683], [-3.859, 0.008, -9.663], [-7.726, 0.013, -9.65], [-3.862, -5.463, -9.671], [-7.729, -5.464, -9.652], [-7.732, 5.476, -9.673], [-5.798, 2.739, -7.738], [-5.796, -8.207, -7.745], [-1.93, -2.734, -7.744], [-5.796, -2.732, -7.736], [-9.668, -2.736, -7.739], [-3.862, -1.365, -7.738], [-7.733, -1.369, -7.732], [-3.862, -6.838, -7.744], [-7.733, 4.105, -7.744], [-7.731, -6.84, -7.732], [-3.866, 0.004, -5.8], [-5.799, -4.103, -5.807], [-7.735, -5.469, -5.797], [-5.801, 1.37, -5.808], [-7.736, 5.473, -5.802], [-1.932, -4.101, -5.81], [-3.866, -5.47, -5.802], [-1.93, 1.37, -5.811], [-7.736, 0.004, -5.798], [-9.67, -4.103, -5.807], [-5.804, -8.208, -3.869], [-3.869, -1.368, -3.869], [-5.804, -2.736, -3.869], [-7.738, -6.84, -3.869], [-9.673, -2.736, -3.869], [-7.738, 4.104, -3.869], [-1.935, -2.736, -3.869], [-3.869, -6.84, -3.869], [-5.804, 2.736, -3.869], [-7.738, -1.368, -3.869], [-3.869, -5.472, -1.935], [-1.935, 1.368, -1.935], [-3.869, 0.0, -1.935], [-5.804, -4.104, -1.935], [-7.738, 0.0, -1.935], [-9.673, -4.104, -1.935], [-7.738, 5.472, -1.935], [-1.935, -4.104, -1.935], [-7.738, -5.472, -1.935], [-5.804, 1.368, -1.935], [-1.935, -2.736, 0.0], [-3.869, -6.84, 0.0], [-5.804, -8.208, 0.0], [-3.869, -1.368, 0.0], [-5.804, 2.736, 0.0], [-7.738, -1.368, 0.0], [-9.673, -2.736, 0.0], [-7.738, 4.104, 0.0], [-5.804, -2.736, 0.0], [-7.738, -6.84, 0.0], [-7.738, 5.472, 1.935], [-1.935, -4.104, 1.935], [-3.869, -5.472, 1.935], [-1.935, 1.368, 1.935], [-7.738, -5.472, 1.935], [-5.804, 1.368, 1.935], [-7.738, 0.0, 1.935], [-9.673, -4.104, 1.935], [-3.869, 0.0, 1.935], [-5.804, -4.104, 1.935], [-9.673, -2.736, 3.869], [-7.738, 4.104, 3.869], [-1.935, -2.736, 3.869], [-3.869, -6.84, 3.869], [-5.804, -2.736, 3.869], [-7.738, -6.84, 3.869], [-5.804, 2.736, 3.869], [-7.738, -1.368, 3.869], [-5.804, -8.208, 3.869], [-3.869, -1.368, 3.869], [-7.744, -0.0, 5.801], [-9.678, -4.104, 5.81], [-7.743, 5.472, 5.802], [-1.939, -4.104, 5.808], [-3.873, 0.001, 5.8], [-5.807, -4.105, 5.808], [-7.743, -5.471, 5.801], [-5.808, 1.367, 5.806], [-3.874, -5.473, 5.805], [-1.938, 1.369, 5.808], [-7.747, -6.844, 7.735], [-3.876, -1.373, 7.734], [-7.745, -1.376, 7.734], [-7.747, 4.099, 7.737], [-3.876, -6.845, 7.743], [-5.812, 2.733, 7.739], [-5.812, -8.21, 7.742], [-5.809, -2.741, 7.743], [-9.682, -2.74, 7.746], [-1.943, -2.741, 7.744], [-7.749, -5.472, 9.662], [-3.881, -0.004, 9.661], [-7.75, -0.007, 9.661], [-7.752, 5.47, 9.666], [-3.879, -5.478, 9.677], [-5.815, 1.364, 9.677], [-1.947, 1.367, 9.682], [-5.813, -4.109, 9.683], [-1.944, -4.109, 9.685], [-9.686, -4.106, 9.689], [-3.89, -1.391, 11.59], [-7.75, -6.849, 11.598], [-7.754, 4.09, 11.601], [-7.756, -1.387, 11.597], [-3.885, -6.853, 11.622], [-5.816, 2.746, 11.61], [-5.818, -8.208, 11.623], [-5.822, -2.744, 11.627], [-1.953, -2.738, 11.625], [-9.692, -2.738, 11.635], [-3.901, 0.051, 13.436], [-7.754, -5.397, 13.441], [-7.759, 0.097, 13.411], [-3.887, -5.406, 13.482], [-7.749, 5.532, 13.456], [-5.814, 1.404, 13.538], [-1.96, 1.372, 13.544], [-5.822, -4.072, 13.578], [-9.689, -4.07, 13.586], [-1.956, -4.062, 13.573], [-7.798, -6.435, 16.122], [-3.879, -0.965, 16.119], [-7.67, -0.872, 16.067], [-3.93, -6.444, 16.209], [-7.769, 4.516, 16.12], [-5.791, 1.903, 16.261], [-5.857, -9.038, 16.262], [-9.563, -3.467, 16.314], [-5.944, -3.568, 16.33], [-1.917, -3.561, 16.33], [-10.32, -5.803, 18.924], [-8.233, -0.277, 19.108], [-4.712, -1.332, 19.154], [-6.874, -6.739, 19.16], [-3.242, -7.968, 19.532], [-4.007, -4.781, 19.073], [-1.372, -2.401, 19.611], [-7.488, -3.491, 19.629], [-2.101, 0.908, 19.499], [-5.546, 1.885, 19.701], [-9.529, -3.818, 22.293], [-6.015, -4.901, 22.335], [-2.632, -5.997, 22.277], [-8.714, -7.089, 22.277], [-5.324, -8.199, 22.325], [-7.665, 1.612, 22.29], [-3.999, 0.532, 22.4], [-0.526, -0.506, 22.283], [-6.826, -1.602, 22.334], [-3.429, -2.722, 22.243]]}, "structure_relaxed_in_r2scan": {"lattice_angstrom": [[-7.738, 5.472, 0.0], [-3.869, -10.944, 0.0], [-3.617, -5.063, 44.877]], "species": ["Pb", "Pb", "Pb", "Pb", "Pb", "Pb", "Pb", "Pb", "Pb", "Pb", "Pb", "Pb", "Pb", "Pb", "Pb", "Pb", "Pb", "Pb", "Pb", "Pb", "P", "P", "P", "P", "P", "Al", "Al", "Al", "Al", "Al", "Al", "Al", "Al", "Al", "Al", "P", "P", "P", "P", "P", "P", "P", "P", "P", "P", "Al", "Al", "Al", "Al", "Al", "Al", "Al", "Al", "Al", "Al", "P", "P", "P", "P", "P", "Al", "P", "Al", "P", "Al", "P", "Al", "P", "Al", "P", "Al", "P", "Al", "P", "Al", "P", "Al", "P", "Al", "P", "Al", "P", "Al", "P", "Al", "P", "Al", "P", "Al", "P", "Al", "P", "Al", "P", "Al", "P", "Al", "P", "Al", "P", "Al", "P", "Al", "P", "Al", "P", "Al", "P", "Al", "P", "Al", "P", "Al", "P", "Al", "P", "Al", "P", "Al", "P", "Al", "P", "Al", "P", "Al", "P", "Al", "P", "Al", "P", "P", "P", "P", "P", "P", "Al", "Al", "Al", "Al", "Al", "Al", "Al", "Al", "Al", "Al", "P", "P", "P", "P", "P", "P", "P", "P", "P", "P", "Al", "Al", "Al", "Al", "Al", "Al", "Al", "Al", "Al", "Al", "P", "P", "P", "P", "P", "Pb", "Pb", "Pb", "Pb", "Pb", "Pb", "Pb", "Pb", "Pb", "Pb", "Pb", "Pb", "Pb", "Pb", "Pb", "Pb", "Pb", "Pb", "Pb", "Pb", "Pb", "Pb", "Pb", "Pb", "Pb", "Pb", "Pb", "Pb", "Pb", "Pb"], "cartesian_positions_angstrom": [[-9.559, -2.863, -19.734], [-4.94, -7.153, -19.273], [-7.3, 2.541, -19.694], [-5.935, -3.954, -19.791], [-3.43, -1.612, -19.291], [-4.028, 1.589, -19.734], [-6.822, -0.713, -19.227], [-8.502, -6.156, -19.274], [-0.456, 0.239, -19.37], [-2.355, -4.94, -19.581], [-5.792, 1.978, -16.219], [-5.892, -8.906, -16.167], [-1.872, -3.428, -16.162], [-5.799, -3.432, -16.154], [-9.747, -3.417, -16.149], [-3.836, -0.816, -16.248], [-7.809, -6.25, -16.198], [-7.786, -0.85, -16.212], [-3.97, -6.205, -16.337], [-7.663, 4.706, -16.318], [-5.799, 1.358, -13.539], [-1.939, -4.145, -13.526], [-1.947, 1.362, -13.512], [-5.822, -4.115, -13.51], [-9.692, -4.071, -13.493], [-3.868, 0.02, -13.467], [-3.894, -5.458, -13.51], [-7.773, -5.42, -13.466], [-7.725, 0.013, -13.481], [-7.738, 5.516, -13.513], [-1.931, -2.758, -11.619], [-5.81, -2.752, -11.596], [-5.805, 2.722, -11.617], [-5.813, -8.215, -11.6], [-9.682, -2.726, -11.58], [-3.869, -1.41, -11.602], [-7.736, -1.394, -11.593], [-7.74, 4.075, -11.636], [-3.882, -6.86, -11.611], [-7.748, -6.864, -11.605], [-1.935, -4.116, -9.676], [-5.803, 1.356, -9.678], [-5.809, -4.119, -9.664], [-1.936, 1.352, -9.674], [-9.679, -4.119, -9.666], [-3.87, -0.012, -9.678], [-7.737, -0.006, -9.67], [-3.873, -5.478, -9.68], [-7.743, -5.482, -9.674], [-7.742, 5.455, -9.694], [-5.805, 2.726, -7.743], [-5.804, -8.22, -7.74], [-1.936, -2.746, -7.742], [-5.807, -2.744, -7.735], [-9.677, -2.747, -7.735], [-3.872, -1.377, -7.741], [-7.742, -1.378, -7.738], [-3.871, -6.849, -7.745], [-7.74, 4.094, -7.75], [-7.739, -6.852, -7.74], [-3.87, -0.004, -5.807], [-5.804, -4.11, -5.8], [-7.739, -5.478, -5.807], [-5.805, 1.364, -5.804], [-7.739, 5.464, -5.811], [-1.936, -4.108, -5.803], [-3.87, -5.478, -5.808], [-1.934, 1.363, -5.802], [-7.74, -0.004, -5.806], [-9.674, -4.111, -5.8], [-5.804, -8.208, -3.869], [-3.869, -1.368, -3.869], [-5.804, -2.736, -3.869], [-7.738, -6.84, -3.869], [-9.673, -2.736, -3.869], [-7.738, 4.104, -3.869], [-1.935, -2.736, -3.869], [-3.869, -6.84, -3.869], [-5.804, 2.736, -3.869], [-7.738, -1.368, -3.869], [-3.869, -5.472, -1.935], [-1.935, 1.368, -1.935], [-3.869, 0.0, -1.935], [-5.804, -4.104, -1.935], [-7.738, 0.0, -1.935], [-9.673, -4.104, -1.935], [-7.738, 5.472, -1.935], [-1.935, -4.104, -1.935], [-7.738, -5.472, -1.935], [-5.804, 1.368, -1.935], [-1.935, -2.736, 0.0], [-3.869, -6.84, 0.0], [-5.804, -8.208, 0.0], [-3.869, -1.368, 0.0], [-5.804, 2.736, 0.0], [-7.738, -1.368, 0.0], [-9.673, -2.736, 0.0], [-7.738, 4.104, 0.0], [-5.804, -2.736, 0.0], [-7.738, -6.84, 0.0], [-7.738, 5.472, 1.935], [-1.935, -4.104, 1.935], [-3.869, -5.472, 1.935], [-1.935, 1.368, 1.935], [-7.738, -5.472, 1.935], [-5.804, 1.368, 1.935], [-7.738, 0.0, 1.935], [-9.673, -4.104, 1.935], [-3.869, 0.0, 1.935], [-5.804, -4.104, 1.935], [-9.673, -2.736, 3.869], [-7.738, 4.104, 3.869], [-1.935, -2.736, 3.869], [-3.869, -6.84, 3.869], [-5.804, -2.736, 3.869], [-7.738, -6.84, 3.869], [-5.804, 2.736, 3.869], [-7.738, -1.368, 3.869], [-5.804, -8.208, 3.869], [-3.869, -1.368, 3.869], [-7.739, -0.0, 5.804], [-9.675, -4.102, 5.805], [-7.74, 5.473, 5.804], [-1.936, -4.105, 5.801], [-3.869, 0.002, 5.803], [-5.803, -4.104, 5.802], [-7.74, -5.47, 5.803], [-5.805, 1.368, 5.8], [-3.87, -5.474, 5.809], [-1.935, 1.37, 5.804], [-7.74, -6.838, 7.736], [-3.868, -1.366, 7.738], [-7.738, -1.37, 7.738], [-7.741, 4.107, 7.739], [-3.869, -6.837, 7.751], [-5.806, 2.74, 7.73], [-5.804, -8.204, 7.738], [-5.801, -2.736, 7.735], [-9.674, -2.734, 7.741], [-1.936, -2.735, 7.733], [-7.738, -5.464, 9.668], [-3.87, 0.012, 9.669], [-7.741, 0.004, 9.669], [-7.738, 5.482, 9.671], [-3.869, -5.472, 9.695], [-5.808, 1.369, 9.66], [-1.933, 1.374, 9.672], [-5.802, -4.105, 9.668], [-1.937, -4.104, 9.666], [-9.672, -4.098, 9.679], [-3.878, -1.373, 11.593], [-7.735, -6.856, 11.588], [-7.737, 4.104, 11.598], [-7.743, -1.371, 11.603], [-3.867, -6.848, 11.641], [-5.807, 2.753, 11.58], [-5.799, -8.204, 11.61], [-5.809, -2.724, 11.591], [-1.938, -2.711, 11.581], [-9.67, -2.731, 11.62], [-3.887, 0.042, 13.476], [-7.729, -5.432, 13.459], [-7.749, 0.088, 13.454], [-3.862, -5.411, 13.525], [-7.728, 5.507, 13.498], [-5.805, 1.401, 13.495], [-1.938, 1.358, 13.515], [-5.806, -4.089, 13.502], [-9.662, -4.098, 13.539], [-1.944, -4.055, 13.5], [-7.61, -6.26, 16.222], [-3.913, -0.723, 16.262], [-7.742, -0.725, 16.172], [-3.857, -6.234, 16.384], [-7.835, 4.624, 16.213], [-5.762, 2.079, 16.146], [-5.771, -8.92, 16.17], [-9.537, -3.419, 16.204], [-5.873, -3.399, 16.15], [-1.985, -3.428, 16.169], [-10.378, -5.828, 19.079], [-8.185, -0.398, 19.265], [-4.662, -1.346, 19.291], [-7.02, -6.77, 19.302], [-3.162, -7.981, 19.575], [-4.128, -4.814, 19.401], [-1.468, -2.478, 19.703], [-7.455, -3.532, 19.745], [-2.019, 0.91, 19.645], [-5.654, 1.894, 19.76], [-9.58, -3.89, 22.386], [-6.135, -5.027, 22.46], [-2.729, -6.1, 22.382], [-8.807, -7.244, 22.418], [-5.316, -8.352, 22.444], [-7.67, 1.456, 22.43], [-4.071, 0.438, 22.445], [-0.562, -0.685, 22.43], [-6.698, -1.768, 22.466], [-3.321, -2.837, 22.406]]}}, {"contact_face": "(110)", "contact_strains_percent": [-5.2, -5.2], "area_angstrom2": 63.5, "formula": "Al40P42Pb26", "electron_barrier_eV": 1.11, "hole_barrier_eV": 1.14, "interface_energy_J_per_m2": 0.88, "k_mesh": [4, 4, 1], "largest_force_eV_per_angstrom": 0.059, "relaxation_settled": true, "thickest_mixed_layer_angstrom": 0.0, "contact_atoms": 26, "contact_atoms_over_3.6_angstrom_from_the_semiconductors": 14, "structure_from_the_learned_potential": {"lattice_angstrom": [[3.869, 5.472, 0.0], [-7.738, 5.472, 0.0], [1.894, -2.795, 40.19]], "species": ["Pb", "Pb", "Pb", "Pb", "Pb", "Pb", "Pb", "P", "P", "Al", "Al", "P", "P", "P", "Al", "Al", "P", "Al", "Al", "Al", "Al", "P", "P", "P", "Al", "P", "Al", "P", "Al", "P", "Al", "P", "Al", "P", "Al", "P", "Al", "P", "Al", "P", "Al", "P", "Al", "P", "Al", "P", "Al", "P", "Al", "P", "Al", "P", "Al", "P", "Al", "P", "Al", "P", "Al", "P", "Al", "P", "Al", "P", "Al", "P", "P", "P", "P", "Al", "Al", "Al", "Al", "Al", "Al", "P", "P", "P", "P", "Al", "P", "P", "Al", "Al", "Al", "Al", "P", "P", "P", "Pb", "Pb", "Pb", "Pb", "Pb", "Pb", "Pb", "Pb", "Pb", "Pb", "Pb", "Pb", "Pb", "Pb", "Pb", "Pb", "Pb", "Pb", "Pb"], "cartesian_positions_angstrom": [[-1.74, 2.093, -15.427], [0.14, 4.878, -14.509], [-5.483, 7.56, -14.224], [-2.218, 7.238, -14.133], [-4.207, 4.641, -14.349], [-3.632, 10.381, -14.219], [-1.882, 2.401, -12.06], [0.056, 4.267, -11.759], [-3.892, 4.148, -11.673], [-1.941, 8.306, -11.484], [-5.798, 8.388, -11.51], [-3.845, 9.669, -11.56], [-5.791, 6.87, -9.696], [-1.925, 6.824, -9.667], [-3.864, 5.484, -9.722], [0.011, 5.467, -9.712], [1.935, 6.816, -9.591], [-3.86, 10.987, -9.615], [-1.922, 8.198, -7.725], [-5.793, 8.222, -7.737], [-1.941, 2.756, -7.72], [-3.876, 4.12, -7.768], [0.001, 4.102, -7.763], [-3.846, 9.572, -7.72], [-3.872, 5.471, -5.81], [-1.929, 6.828, -5.799], [-7.734, 5.477, -5.795], [-5.8, 6.844, -5.809], [0.007, 5.465, -5.812], [-1.934, 1.368, -5.8], [-1.935, 8.208, -3.869], [-3.869, 4.104, -3.869], [1.935, 2.736, -3.869], [-3.869, 9.576, -3.869], [-1.935, 2.736, -3.869], [0.0, 4.104, -3.869], [-3.869, 5.472, -1.935], [-1.935, 6.84, -1.935], [-7.738, 5.472, -1.935], [-5.804, 6.84, -1.935], [0.0, 5.472, -1.935], [-1.935, 1.368, -1.935], [-1.935, 8.208, 0.0], [-3.869, 4.104, 0.0], [-5.804, 8.208, 0.0], [-3.869, 9.576, 0.0], [-1.935, 2.736, 0.0], [0.0, 4.104, 0.0], [-3.869, 5.472, 1.935], [-1.935, 6.84, 1.935], [-7.738, 5.472, 1.935], [-5.804, 6.84, 1.935], [0.0, 5.472, 1.935], [-1.935, 1.368, 1.935], [-1.935, 8.208, 3.869], [-3.869, 4.104, 3.869], [-5.804, 8.208, 3.869], [-3.869, 9.576, 3.869], [-1.935, 2.736, 3.869], [0.0, 4.104, 3.869], [-3.873, 5.473, 5.802], [-1.936, 6.836, 5.8], [-7.745, 5.474, 5.799], [-5.807, 6.837, 5.809], [-0.002, 5.47, 5.803], [-1.94, 1.369, 5.812], [-0.002, 4.088, 7.732], [-3.88, 9.57, 7.727], [-3.878, 4.101, 7.737], [-1.942, 8.206, 7.729], [-1.946, 2.734, 7.752], [-5.806, 8.195, 7.753], [-3.892, 10.952, 9.654], [-0.003, 5.456, 9.659], [-3.875, 5.474, 9.669], [-1.929, 6.824, 9.65], [-5.82, 6.826, 9.699], [1.914, 6.847, 9.702], [-3.891, 9.537, 11.525], [-1.948, 8.234, 11.55], [-0.014, 4.076, 11.597], [-3.879, 4.12, 11.629], [-5.818, 8.188, 11.648], [-1.952, 2.734, 11.66], [-3.89, 5.634, 13.444], [-0.035, 5.551, 13.419], [-1.937, 6.913, 13.494], [1.878, 6.869, 13.612], [-5.767, 6.99, 13.697], [-3.842, 10.602, 13.991], [-1.72, 7.634, 16.146], [-0.319, 4.497, 16.071], [-3.581, 4.817, 16.159], [-2.307, 1.891, 16.286], [-5.693, 7.581, 16.459], [-3.708, 10.249, 17.351], [-0.747, 2.022, 19.284], [-4.624, 4.772, 19.111], [0.97, 4.832, 18.952], [-2.752, 7.477, 19.347], [-3.718, 10.262, 21.062], [0.196, 7.503, 21.07], [-5.646, 7.582, 21.056], [-1.737, 4.748, 21.059], [-2.756, 7.474, 22.769], [0.962, 4.827, 23.175], [-4.624, 4.769, 23.016], [-0.744, 2.02, 22.837]]}, "structure_relaxed_in_r2scan": {"lattice_angstrom": [[3.869, 5.472, 0.0], [-7.738, 5.472, 0.0], [1.957, -2.7, 40.378]], "species": ["Pb", "Pb", "Pb", "Pb", "Pb", "Pb", "Pb", "P", "P", "Al", "Al", "P", "P", "P", "Al", "Al", "P", "Al", "Al", "Al", "Al", "P", "P", "P", "Al", "P", "Al", "P", "Al", "P", "Al", "P", "Al", "P", "Al", "P", "Al", "P", "Al", "P", "Al", "P", "Al", "P", "Al", "P", "Al", "P", "Al", "P", "Al", "P", "Al", "P", "Al", "P", "Al", "P", "Al", "P", "Al", "P", "Al", "P", "Al", "P", "P", "P", "P", "Al", "Al", "Al", "Al", "Al", "Al", "P", "P", "P", "P", "Al", "P", "P", "Al", "Al", "Al", "Al", "P", "P", "P", "Pb", "Pb", "Pb", "Pb", "Pb", "Pb", "Pb", "Pb", "Pb", "Pb", "Pb", "Pb", "Pb", "Pb", "Pb", "Pb", "Pb", "Pb", "Pb"], "cartesian_positions_angstrom": [[-1.811, 2.004, -15.704], [0.067, 4.837, -14.432], [-5.492, 7.532, -14.299], [-2.217, 7.425, -14.249], [-4.054, 4.728, -14.265], [-3.681, 10.37, -14.18], [-1.888, 2.342, -12.092], [0.055, 4.24, -11.736], [-3.879, 4.124, -11.64], [-1.937, 8.302, -11.506], [-5.796, 8.357, -11.56], [-3.843, 9.653, -11.554], [-5.792, 6.868, -9.712], [-1.926, 6.823, -9.674], [-3.864, 5.481, -9.71], [0.006, 5.462, -9.703], [1.933, 6.804, -9.584], [-3.861, 10.983, -9.609], [-1.922, 8.199, -7.735], [-5.794, 8.219, -7.752], [-1.942, 2.752, -7.726], [-3.875, 4.12, -7.761], [-0.001, 4.097, -7.76], [-3.847, 9.569, -7.719], [-3.872, 5.472, -5.81], [-1.929, 6.832, -5.803], [-7.736, 5.478, -5.797], [-5.802, 6.848, -5.814], [0.005, 5.465, -5.814], [-1.936, 1.371, -5.799], [-1.935, 8.208, -3.869], [-3.869, 4.104, -3.869], [1.935, 2.736, -3.869], [-3.869, 9.576, -3.869], [-1.935, 2.736, -3.869], [0.0, 4.104, -3.869], [-3.869, 5.472, -1.935], [-1.935, 6.84, -1.935], [-7.738, 5.472, -1.935], [-5.804, 6.84, -1.935], [0.0, 5.472, -1.935], [-1.935, 1.368, -1.935], [-1.935, 8.208, 0.0], [-3.869, 4.104, 0.0], [-5.804, 8.208, 0.0], [-3.869, 9.576, 0.0], [-1.935, 2.736, 0.0], [0.0, 4.104, 0.0], [-3.869, 5.472, 1.935], [-1.935, 6.84, 1.935], [-7.738, 5.472, 1.935], [-5.804, 6.84, 1.935], [0.0, 5.472, 1.935], [-1.935, 1.368, 1.935], [-1.935, 8.208, 3.869], [-3.869, 4.104, 3.869], [-5.804, 8.208, 3.869], [-3.869, 9.576, 3.869], [-1.935, 2.736, 3.869], [0.0, 4.104, 3.869], [-3.872, 5.473, 5.804], [-1.935, 6.839, 5.799], [-7.744, 5.474, 5.798], [-5.807, 6.84, 5.807], [-0.001, 5.47, 5.804], [-1.939, 1.372, 5.809], [-0.001, 4.096, 7.735], [-3.878, 9.579, 7.727], [-3.874, 4.111, 7.745], [-1.94, 8.214, 7.725], [-1.945, 2.739, 7.746], [-5.805, 8.202, 7.749], [-3.888, 10.958, 9.653], [0.002, 5.464, 9.663], [-3.87, 5.482, 9.68], [-1.923, 6.831, 9.644], [-5.815, 6.831, 9.69], [1.918, 6.853, 9.691], [-3.886, 9.537, 11.509], [-1.94, 8.247, 11.53], [-0.005, 4.083, 11.596], [-3.872, 4.129, 11.635], [-5.812, 8.196, 11.63], [-1.943, 2.744, 11.636], [-3.879, 5.621, 13.478], [-0.018, 5.562, 13.423], [-1.924, 6.913, 13.469], [1.91, 6.855, 13.56], [-5.766, 6.974, 13.661], [-3.836, 10.549, 14.012], [-1.759, 7.628, 16.089], [-0.305, 4.67, 16.151], [-3.571, 4.786, 16.205], [-2.149, 1.979, 16.183], [-5.759, 7.569, 16.358], [-3.749, 10.206, 17.587], [-0.822, 1.981, 19.418], [-4.566, 4.782, 19.184], [0.951, 4.718, 19.076], [-2.723, 7.546, 19.466], [-3.796, 10.251, 21.128], [0.179, 7.439, 21.145], [-5.66, 7.538, 21.118], [-1.789, 4.73, 21.124], [-2.73, 7.555, 22.81], [0.966, 4.72, 23.181], [-4.554, 4.788, 23.094], [-0.814, 1.989, 22.846]]}}], "notes_on_the_results": {"notes": ["the search could add or remove atoms at the chemical potentials given, as if from a reservoir, and the interface energy includes what that gained; had the two crystals been their only source, with pure elements left over, the same cells would give 0.99 J/m², or less if those elements reacted in turn", "in cell 1 the thin contact has sheared, changed its structure or lost its order, as most atoms in its middle have left its crystal's sites, and the interface energy includes what that gained"]}, "run_times": ["structure search with the learned potential PET-MAD, 3 runs (108 to 200 atoms): 547 to 1,012 s each on 16 vCPUs (AMD EPYC).", "r²SCAN relaxation in our DFT code, 3 runs (108 to 200 atoms): 111 to 487 s each on 16 vCPUs (AMD EPYC, Intel Xeon).", "r²SCAN single point in our DFT code (198 atoms): 1,015 s on 16 vCPUs (AMD EPYC).", "r²SCAN single point in our DFT code, 2 runs (108 to 200 atoms): 86 to 289 s each on 16 vCPUs (AMD EPYC, Intel Xeon)."]}